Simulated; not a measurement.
{"formula": "Cu2TeBr8", "space_group": "C2/m", "property": "relaxed structure and formation energy", "method": {"name": "r²SCAN+rVV10", "program": "dft", "known_error": "On layered crystals in our tests, it missed measured formation enthalpies by 0.08 eV per atom and volumes by 1.9% on average. Its competing phases and elements may have used any of our builds. Put on one zero, their energies agreed within 0.13 meV per atom in nine of ten, but about one magnetic run in fifty ended in another state."}, "notes": ["A learned potential took the relaxation's first steps, and DFT finished it. No distortion of lower symmetry was looked for, except any that an order of spins or orbitals brings, so the crystal may be unstable against one.", "The values with spin–orbit coupling rest on a further run, with no atom moved. All the others leave it out.", "The hull is built from a list of measured and predicted phases of these elements, in the same method. Most of those were relaxed by a learned potential and then loosely by DFT, which in a few left the potential's cell as it was.", "In our tests the cohesive energies of 22 transition metals missed by 0.4 eV per atom on average, and a compound carries its elements' errors in proportion.", "A label such as Br1 counts that element's sites, in the structure's order.", "The formation energy is relative to fcc Cu, trigonal Te and solid Br₂.", "Our list of phases has no other structure of this formula, so none was compared.", "r²SCAN binds monovalent Cu in halides too weakly against divalent Cu and the metal, by 0.3 to 0.5 eV for each Cu atom in our tests against measurement. So it makes the real CuCl, CuBr and CuI unstable, and halides with less Cu too stable.", "r²SCAN+rVV10 puts Cu's and Ag's filled d levels too high, so such a compound's gap is typically 1 to 2 eV too narrow, and can close."], "caution": "Some of these results are doubtful; see the notes after them.", "values": {"formation_energy_eV_per_atom": -0.285, "energy_above_hull_meV_per_atom": 127, "cohesive_energy_eV_per_atom": 2.34, "band_gap_eV": 0.35, "gap_is_direct": false, "least_direct_gap_eV": 0.4, "density_g_per_cm3": 4.33, "volume_Å3_per_atom": 31.13, "magnetic_order": "none", "formation_energy_with_spin_orbit_eV_per_atom": -0.28, "band_gap_with_spin_orbit_eV": 0.33, "least_direct_gap_with_spin_orbit_eV": 0.38, "dimensions_of_bonding": 2, "is_polar": false, "nearest_neighbours_Å": {"Cu–Br": 2.33, "Te–Br": 2.7}, "neighbours": {"Cu": "4 Br (1 at 2.33, 1 at 2.35 and 2 at 2.46 Å) [CuBr₄, with angles of 91, 100, 111 and 122°]", "Te": "6 Br (4 at 2.70 and 2 at 2.78 Å) [TeBr₆ octahedron]", "Br1": "1 Cu at 2.33 Å and 1 Te at 2.78 Å (Cu–Br–Te 109°)", "Br2": "1 Cu at 2.35 Å and 1 Br at 2.57 Å (Cu–Br–Br 141°)", "Br3": "1 Cu at 2.46 Å and 1 Te at 2.70 Å (Cu–Br–Te 85°)"}, "lowest_mixture_of_other_formulas": [{"formula": "CuBr2", "space_group": "C2/m", "share_of_atoms": 0.545, "formation_energy_eV_per_atom": -0.422, "structure_is_from": "the Materials Project"}, {"formula": "TeBr4", "space_group": "C2/c", "share_of_atoms": 0.455, "formation_energy_eV_per_atom": -0.4, "structure_is_from": "the Materials Project"}], "energy_above_that_mixture_meV_per_atom": 127}, "structure": {"cell": {"a": 10.876, "b": 10.17, "c": 6.416, "beta": 105.16}, "sites": [["Cu", "4i", 0.199, 0, 0.6515], ["Te", "2a", 0, 0, 0], ["Br", "4i", 0.2338, 0, 0.3086], ["Br", "4i", 0.4196, 0, 0.8128], ["Br", "8j", 0.0953, 0.1857, 0.7842]], "relaxed_in": "r²SCAN+rVV10", "before_relaxation": {"source": "a calculated one from the Alexandria database", "space_group": "C2/m", "cell": {"a": 11.418, "b": 11.318, "c": 6.63, "beta": 107.58}, "sites": [["Cu", "4i", 0.2015, 0, 0.6716], ["Te", "2a", 0, 0, 0], ["Br", "4i", 0.2237, 0, 0.3293], ["Br", "4i", 0.4193, 0, 0.8152], ["Br", "8j", 0.0968, 0.1662, 0.7987]]}}, "notes_on_the_results": {"notes": ["With a gap as narrow as this crystal's, r²SCAN+rVV10 can put the wrong valley lowest, as it does in Ge.", "Through its 4 Br, Cu shares an edge with 1 Te, and a corner with 1 Te. Through its 6 Br, Te shares edges with 2 Cu, and corners with 2 Cu.", "The strongest bonds, judged by their lengths, form layers, and the shortest contact between those is Br–Br at 3.75 Å.", "No lower state came from starting with parallel or opposed spins.", "The band gap is indirect, from a point near k = (0, 0, 0.29) to the zone-boundary point k = (1, 0, −0.5). The least direct gap lies at the zone-boundary point k = (0, 0, 0.5). Here k is in the reciprocal axes of the conventional cell.", "Spin–orbit coupling changes the gap by at most a third, and on average narrows the direct gaps by under a third of the least one, so the bands are taken not to be inverted by it."]}, "run_times": {"relaxation_and_ground_state": ["The learned potential PET-MAD, first guess at the structure, which DFT may not use (11 atoms): 11 s on 4 vCPUs (AMD EPYC).", "r²SCAN+rVV10 single point, 5 runs (11 atoms): from 11 s (40 k-points, light settings) to 26 s (40 k-points, spin-polarised, light settings) on 4 vCPUs (Intel Xeon), summing to 86 s.", "r²SCAN+rVV10 single point (11 atoms, 144 k-points): 5 s on 16 vCPUs (AMD EPYC).", "r²SCAN+rVV10 relaxation, 2 runs (11 atoms): 11 s (120 k-points, 5 steps) and 16 s (48 k-points, 9 steps) on 16 vCPUs (Intel Xeon).", "r²SCAN+rVV10 single point with band energies, 2 runs (11 atoms, 60 k-points): 9 s (bands at 43 k-points) and 16 s (bands at 130 k-points) on 16 vCPUs (Intel Xeon).", "r²SCAN+rVV10 single point with band energies (11 atoms, 60 k-points, bands at 15 k-points): 20 s on 4 vCPUs (Intel Xeon).", "r²SCAN+rVV10+SOC single point with band energies, 2 runs (11 atoms, 40 k-points): 10 s (with a search for the band edges over many further k-points) and 13 s (bands at 10 k-points) on 16 vCPUs.", "Together these used 29 vCPU-minutes."]}}